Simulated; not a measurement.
{"formula": "Na2CaCeTe4", "space_group": "P2/m", "property": "electric field gradients and quadrupole couplings", "method": {"name": "r²SCAN+rVV10", "program": "dft", "known_error": "In our tests on 74 crystals, 83 quadrupole couplings of various elements lay typically 10% from the measured ones, and within 25% four times in five, though small ones can be far off."}, "notes": ["The gradients are for atoms at rest. Vzz is the tensor's principal value of largest size. A coupling is the size of eQVzz/h, for the isotope's tabulated quadrupole moment Q (Stone, IAEA, INDC(NDS)-0833, 2021). A site's number counts its element's sites in the structure's order.", "Spin–orbit coupling is left out, which can move the gradients at and beside Ce and Te. In our tests it moved some heavy elements' by next to nothing, and Bi's in Bi₂Se₃ by over half.", "The remaining notes are on the crystal's structure and ground state.", "r²SCAN leaves the 4f electron of trivalent Ce at the Fermi level, which can make an insulator a metal. A partly filled 4f shell has several states in r²SCAN, and a calculation can end in one that is up to 0.1 eV per atom above the lowest.", "Without spin–orbit coupling, a narrow gap in r²SCAN+rVV10 of a compound of Sb, Te, Hg or Tl can be too wide as well as too narrow.", "With spin–orbit coupling a gap in r²SCAN+rVV10 is usually too narrow, so it needn't be nearer the real one than the gap without."], "caution": "The crystal's structure or ground state is in some doubt; see the notes after the results.", "values": {"sites": {"Na1": {"Vzz_1e21_V_per_m2": -0.117, "asymmetry": 0.63, "Vzz_axis": "towards a neighbouring Te", "isotope": "23Na", "quadrupole_coupling_size_MHz": 0.295, "highest_NQR_line_MHz": 0.157}, "Na2": {"Vzz_1e21_V_per_m2": 0.091, "asymmetry": 0.49, "Vzz_axis": "along a", "isotope": "23Na", "quadrupole_coupling_size_MHz": 0.23, "highest_NQR_line_MHz": 0.119}, "Ca": {"Vzz_1e21_V_per_m2": 0.39, "asymmetry": 0.01, "isotope": "43Ca", "quadrupole_coupling_size_MHz": 0.387, "highest_NQR_line_MHz": 0.083}, "Ce": {"Vzz_1e21_V_per_m2": null}, "Te1": {"Vzz_1e21_V_per_m2": 3.15, "asymmetry": 0.3}, "Te2": {"Vzz_1e21_V_per_m2": -5.05, "asymmetry": 0.0}}}, "structure": {"cell": {"a": 7.72, "b": 4.513, "c": 7.79, "beta": 109.2}, "sites": [["Na", "1a", 0, 0, 0], ["Na", "1e", 0.5, 0.5, 0], ["Ca", "1f", 0, 0.5, 0.5], ["Ce", "1g", 0.5, 0, 0.5], ["Te", "2m", 0.2547, 0, 0.7376], ["Te", "2n", 0.2608, 0.5, 0.2621]], "relaxed_in": "r²SCAN+rVV10", "starting_structure": "a calculated one from the Alexandria database"}, "ground_state": {"method": "r²SCAN+rVV10", "program": "dft", "energy_above_hull_meV_per_atom": 33, "magnetic_order": "none"}, "notes_on_the_results": {"notes": ["In 10²¹ V/m², Vzz comes out as −5.86 (asymmetry 0.64) at Ce. That isn't given as a value, since the f shell may be partly filled, and this calculation can't be relied on for which of its orbitals are filled.", "The remaining notes are on the crystal's structure and ground state.", "Its Ce comes out tetravalent, with no moment, which is doubtful in a compound without N, O, F or Cl: in our tests Ce was trivalent in all 30 such compounds that had a gap and a measured structure, though most of their formulas ask for that. So the real crystal, if it exists, may have moments on Ce, and then a narrower gap or none, whatever the method's usual error."]}, "run_times": {"this_property": ["r²SCAN+rVV10 single point with electric field gradients (8 atoms, 144 k-points): 55 s on 4 vCPUs (Intel Xeon)."]}}